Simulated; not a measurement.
{"material": "amorphous Ti₀.₈Y₀.₂O₁.₉ on InGaP₂", "family": "amorphous insulators on silicon, germanium and other cubic channels", "design": {"channel": "InGaP2", "host": "Ti", "guest": "Y", "share": 0.2, "nitrogen": 0}, "what": "one cell of amorphous Ti₀.₈Y₀.₂O₁.₉", "formula": "Ti32Y8O76", "method": "Quenched from the melt with the learned potential PET-MAD, which also gave the vibrations, and relaxed with its cell in r²SCAN (our DFT code). The gap with vibrations is from one snapshot, so its difference from the gap at rest is noisy. A gap is at Γ. It passes over one filled level for every 20 anions, and up to as many empty ones that are spread over fewer than ten atoms. The number of empty levels that are passed over is 2 in r²SCAN, 1 in HSE06, and in dielectric-dependent PBE0 1 at rest and 1 in the snapshot. So those four gaps may not all end on the same level. With 1 empty level passed over in each, and the same filled ones, the gaps would be 3.32, 4.53, 5.02 and 4.85 eV. Our DFT code is version 0.2.0, and VASP is version 6.6.1, in our patched build r10. PET-MAD gives forces in two ways, as the gradient of its energy and by a quicker direct prediction, which needn't agree with it. This cell was quenched with the gradient, and the glasses in the method's own check against measurements with the direct forces. The optical permittivity is from r²SCAN in VASP.", "check_against_measurements": {"summary": "This method failed its check, against internal photoemission from one group on 12 channels and photoemission from seven groups on silicon. Between channels, a change in the insulator's conduction edge over the channel's valence edge was 0.68 eV off (root mean square), where 0.5 was allowed and predicting no change gives 0.70. A change of insulator was 0.69 eV off for electrons, against 0.64, and 0.87 for holes, against 0.92. Without silica, both were about twice as far off as predicting no change. Against internal photoemission, the conduction edges of insulators other than silica lay 0.5 eV too low on silicon, on average, and 0.5 eV too high on germanium. Barriers for holes were 0.7 eV too high on average, and Al₂O₃'s and HfO₂'s on silicon 0.9 to 2.3 eV too high. Nine of the alloy channels weren't compared, SiGe among them. The channel's gap, which the barrier for electrons subtracts, is unchecked, as are the density, the permittivity and the bonds.", "properties": {}}, "caveats": ["By our own rule, a cell is partly crystallised if its cations' strongest Bragg peak is over half a perfect crystal's. Glassy ones have 0.15 to 0.4 of it, and some lie between.", "The hybrid's gaps of these glasses can miss those of real films by about 2 eV either way. Silica's is 9.9 eV against a measured 8.9 (Afanas'ev and Stesmans, 2000)."], "quench_ps": 14.7, "partly_crystallised": false, "density_g_cm3": 3.722, "optical_permittivity_zz": 4.525, "gap_ev": {"r2scan": 3.331, "hse06": 4.531, "dielectric_dependent_pbe0": 5.016, "dielectric_dependent_pbe0_with_vibrations": 4.855}, "cations": {"Ti": {"anions_around": 5.188, "median_bond_angstrom": 1.904}, "Y": {"anions_around": 6.75, "median_bond_angstrom": 2.323}}, "largest_force_left_ev_angstrom": 0.043, "structure_from_learned_potential": {"lattice_angstrom": [[11.566, 0.0, 0.0], [0.0, 11.566, 0.0], [0.0, 0.0, 11.566]], "sites_fractional": [["O", 0.1874, 0.1334, 0.4744], ["O", 0.1402, 0.9325, 0.8567], ["O", 0.825, 0.0696, 0.019], ["O", 0.1711, 0.7918, 0.5087], ["O", 0.4272, 0.4688, 0.5853], ["O", 0.7312, 0.7257, 0.1543], ["O", 0.7247, 0.7997, 0.5821], ["Y", 0.961, 0.9274, 0.9956], ["O", 0.6362, 0.9571, 0.166], ["O", 0.7956, 0.3085, 0.0224], ["O", 0.5615, 0.465, 0.3844], ["O", 0.1964, 0.2214, 0.9051], ["O", 0.9564, 0.2821, 0.6319], ["O", 0.8049, 0.2381, 0.8043], ["Ti", 0.4836, 0.7491, 0.8794], ["O", 0.106, 0.4663, 0.3158], ["Ti", 0.805, 0.3337, 0.6158], ["Ti", 0.1102, 0.6649, 0.1095], ["O", 0.5537, 0.9033, 0.4158], ["O", 0.5244, 0.1927, 0.4233], ["O", 0.3638, 0.3526, 0.7621], ["Y", 0.1419, 0.5945, 0.4596], ["Y", 0.2006, 0.7582, 0.7297], ["Ti", 0.8059, 0.1978, 0.3854], ["Ti", 0.5976, 0.5123, 0.0436], ["O", 0.7137, 0.314, 0.3215], ["Ti", 0.7736, 0.9745, 0.2429], ["O", 0.0057, 0.6959, 0.219], ["O", 0.4917, 0.7527, 0.235], ["Ti", 0.1805, 0.157, 0.0604], ["Ti", 0.7884, 0.6756, 0.8747], ["Ti", 0.6456, 0.7791, 0.445], ["O", 0.7538, 0.5447, 0.9591], ["O", 0.1118, 0.7927, 0.0199], ["O", 0.8871, 0.8874, 0.1803], ["O", 0.7681, 0.8471, 0.3486], ["Ti", 0.042, 0.1614, 0.5478], ["O", 0.3057, 0.0496, 0.0058], ["O", 0.1152, 0.1368, 0.6976], ["O", 0.3233, 0.7981, 0.8952], ["Y", 0.8418, 0.6238, 0.5597], ["O", 0.5547, 0.6679, 0.0142], ["Ti", 0.0192, 0.533, 0.7559], ["O", 0.5407, 0.6748, 0.5131], ["O", 0.962, 0.3159, 0.2003], ["Ti", 0.5894, 0.7974, 0.1193], ["O", 0.7097, 0.4212, 0.719], ["O", 0.5155, 0.8778, 0.0009], ["O", 0.241, 0.5935, 0.6319], ["Ti", 0.0522, 0.9927, 0.7346], ["Ti", 0.7242, 0.4825, 0.3312], ["Ti", 0.8869, 0.2118, 0.1], ["Ti", 0.4193, 0.9912, 0.6743], ["O", 0.7277, 0.645, 0.3861], ["O", 0.749, 0.9581, 0.7863], ["O", 0.5877, 0.0116, 0.6264], ["O", 0.4871, 0.8621, 0.7456], ["Ti", 0.3418, 0.2266, 0.8539], ["O", 0.4434, 0.4668, 0.081], ["O", 0.4191, 0.2448, 0.9867], ["Ti", 0.4551, 0.5581, 0.4622], ["Ti", 0.182, 0.9707, 0.2415], ["O", 0.2476, 0.6584, 0.1869], ["O", 0.9452, 0.0489, 0.8289], ["O", 0.1326, 0.4082, 0.7462], ["O", 0.798, 0.446, 0.4964], ["Ti", 0.994, 0.4666, 0.2069], ["Ti", 0.7695, 0.3883, 0.8838], ["O", 0.5197, 0.2322, 0.1788], ["O", 0.8673, 0.7778, 0.9476], ["O", 0.2301, 0.2995, 0.1267], ["O", 0.0558, 0.5205, 0.0726], ["O", 0.3335, 0.638, 0.3913], ["Y", 0.2002, 0.2941, 0.3386], ["O", 0.0235, 0.1925, 0.0189], ["Ti", 0.6536, 0.8726, 0.7105], ["O", 0.8382, 0.1256, 0.2343], ["Y", 0.0211, 0.2577, 0.8197], ["O", 0.4495, 0.6186, 0.8105], ["O", 0.6571, 0.4852, 0.1832], ["Y", 0.5242, 0.4593, 0.7517], ["O", 0.0119, 0.5549, 0.595], ["O", 0.0307, 0.8396, 0.6704], ["O", 0.109, 0.0026, 0.0979], ["O", 0.6519, 0.7443, 0.8142], ["O", 0.3792, 0.3497, 0.2965], ["Ti", 0.0298, 0.8547, 0.5018], ["O", 0.9868, 0.0164, 0.5655], ["O", 0.2843, 0.8717, 0.1507], ["Ti", 0.2397, 0.8972, 0.9885], ["O", 0.4015, 0.0356, 0.5154], ["Ti", 0.3393, 0.756, 0.2696], ["O", 0.9531, 0.7314, 0.4441], ["O", 0.0898, 0.9476, 0.371], ["O", 0.0972, 0.6386, 0.8269], ["O", 0.8619, 0.54, 0.2648], ["O", 0.3982, 0.1027, 0.7738], ["Ti", 0.3905, 0.3319, 0.1262], ["Ti", 0.8457, 0.7271, 0.26], ["Ti", 0.2547, 0.9798, 0.4859], ["Ti", 0.2585, 0.439, 0.6488], ["O", 0.7421, 0.2189, 0.539], ["Ti", 0.7634, 0.0973, 0.8723], ["O", 0.304, 0.9002, 0.3548], ["O", 0.7212, 0.056, 0.3943], ["O", 0.959, 0.2146, 0.4173], ["O", 0.9235, 0.4268, 0.844], ["O", 0.2252, 0.1184, 0.2376], ["O", 0.21, 0.3957, 0.5087], ["Y", 0.5095, 0.071, 0.0477], ["Ti", 0.5767, 0.0475, 0.4725], ["O", 0.8654, 0.6272, 0.7479], ["O", 0.6179, 0.1137, 0.91], ["Ti", 0.5363, 0.3031, 0.3222], ["O", 0.2672, 0.9358, 0.645], ["O", 0.601, 0.4053, 0.9201]]}, "structure_after_r2scan": {"lattice_angstrom": [[11.613, 0.182, -0.025], [0.182, 11.471, 0.048], [-0.025, 0.048, 11.588]], "sites_fractional": [["O", 0.1831, 0.1338, 0.4734], ["O", 0.1414, 0.93, 0.8573], ["O", 0.8269, 0.0708, 0.0199], ["O", 0.17, 0.7886, 0.5092], ["O", 0.4292, 0.4672, 0.5848], ["O", 0.7334, 0.7263, 0.1528], ["O", 0.7197, 0.7991, 0.581], ["Y", 0.9639, 0.9247, 0.9981], ["O", 0.6359, 0.9575, 0.1644], ["O", 0.7994, 0.3131, 0.0259], ["O", 0.5595, 0.4694, 0.3806], ["O", 0.195, 0.2251, 0.908], ["O", 0.9546, 0.2847, 0.6347], ["O", 0.8054, 0.2398, 0.8079], ["Ti", 0.4869, 0.7511, 0.879], ["O", 0.1059, 0.4653, 0.3151], ["Ti", 0.8036, 0.3364, 0.6143], ["Ti", 0.1143, 0.66, 0.1117], ["O", 0.551, 0.9089, 0.4093], ["O", 0.5186, 0.1999, 0.4262], ["O", 0.364, 0.3527, 0.7627], ["Y", 0.1406, 0.593, 0.4588], ["Y", 0.2024, 0.7551, 0.7319], ["Ti", 0.801, 0.1966, 0.3888], ["Ti", 0.5968, 0.5111, 0.0417], ["O", 0.7107, 0.3155, 0.322], ["Ti", 0.7713, 0.9752, 0.2431], ["O", 0.0101, 0.6912, 0.222], ["O", 0.4952, 0.7493, 0.2377], ["Ti", 0.1808, 0.1562, 0.0627], ["Ti", 0.792, 0.6774, 0.8757], ["Ti", 0.6411, 0.7808, 0.4427], ["O", 0.7515, 0.5463, 0.9571], ["O", 0.1164, 0.7902, 0.023], ["O", 0.8874, 0.8854, 0.182], ["O", 0.7658, 0.847, 0.3483], ["Ti", 0.0406, 0.1636, 0.5487], ["O", 0.3041, 0.0485, 0.0076], ["O", 0.1139, 0.1345, 0.6991], ["O", 0.3256, 0.7959, 0.8954], ["Y", 0.8417, 0.6253, 0.5586], ["O", 0.5536, 0.669, 0.0157], ["Ti", 0.0206, 0.532, 0.7549], ["O", 0.5366, 0.6795, 0.5104], ["O", 0.967, 0.3128, 0.2021], ["Ti", 0.5892, 0.7966, 0.1204], ["O", 0.711, 0.4263, 0.7183], ["O", 0.5149, 0.8798, 0.0009], ["O", 0.2397, 0.5909, 0.6322], ["Ti", 0.0512, 0.9912, 0.7351], ["Ti", 0.7235, 0.4851, 0.3295], ["Ti", 0.8885, 0.2112, 0.1028], ["Ti", 0.4164, 0.9914, 0.672], ["O", 0.7262, 0.6457, 0.386], ["O", 0.7527, 0.9617, 0.7805], ["O", 0.5833, 0.0148, 0.6254], ["O", 0.4883, 0.8625, 0.7431], ["Ti", 0.3384, 0.2273, 0.8548], ["O", 0.444, 0.4678, 0.0779], ["O", 0.4186, 0.2449, 0.9852], ["Ti", 0.4542, 0.5603, 0.4632], ["Ti", 0.1819, 0.9675, 0.2429], ["O", 0.254, 0.6518, 0.1836], ["O", 0.9457, 0.0485, 0.8311], ["O", 0.1334, 0.4045, 0.7438], ["O", 0.7967, 0.4475, 0.4938], ["Ti", 0.9943, 0.4653, 0.2061], ["Ti", 0.7717, 0.3905, 0.8837], ["O", 0.5192, 0.2333, 0.1792], ["O", 0.8744, 0.7749, 0.9493], ["O", 0.2322, 0.2982, 0.1279], ["O", 0.0584, 0.5171, 0.0729], ["O", 0.3295, 0.6366, 0.392], ["Y", 0.2035, 0.2937, 0.3371], ["O", 0.0235, 0.1914, 0.0197], ["Ti", 0.6546, 0.8769, 0.7093], ["O", 0.8357, 0.1259, 0.2367], ["Y", 0.0205, 0.2556, 0.8222], ["O", 0.4574, 0.6202, 0.8083], ["O", 0.6577, 0.4868, 0.1815], ["Y", 0.5242, 0.4554, 0.7518], ["O", 0.0116, 0.553, 0.594], ["O", 0.0325, 0.8389, 0.6707], ["O", 0.111, 0.001, 0.0981], ["O", 0.6556, 0.7532, 0.8208], ["O", 0.3783, 0.3556, 0.2933], ["Ti", 0.0296, 0.855, 0.5019], ["O", 0.9874, 0.0186, 0.5657], ["O", 0.2867, 0.8683, 0.1516], ["Ti", 0.2411, 0.8951, 0.9892], ["O", 0.3969, 0.0361, 0.5128], ["Ti", 0.3413, 0.7511, 0.2677], ["O", 0.9532, 0.7322, 0.4437], ["O", 0.0895, 0.948, 0.3712], ["O", 0.0984, 0.6365, 0.8259], ["O", 0.8609, 0.5407, 0.2637], ["O", 0.3927, 0.1001, 0.775], ["Ti", 0.3902, 0.3336, 0.1246], ["Ti", 0.8475, 0.7272, 0.2596], ["Ti", 0.2529, 0.9778, 0.4853], ["Ti", 0.2591, 0.4355, 0.6477], ["O", 0.7388, 0.2208, 0.5416], ["Ti", 0.7652, 0.0974, 0.8727], ["O", 0.3021, 0.8934, 0.3562], ["O", 0.7165, 0.0566, 0.3949], ["O", 0.9519, 0.2152, 0.4208], ["O", 0.925, 0.4283, 0.8443], ["O", 0.2251, 0.1152, 0.2384], ["O", 0.2123, 0.394, 0.5071], ["Y", 0.5104, 0.0711, 0.0458], ["Ti", 0.5719, 0.0508, 0.4713], ["O", 0.8654, 0.6304, 0.7461], ["O", 0.6191, 0.1129, 0.9091], ["Ti", 0.5344, 0.3078, 0.321], ["O", 0.2673, 0.9337, 0.6428], ["O", 0.605, 0.4027, 0.9197]]}, "run_times": ["r²SCAN and HSE06 on the channel's crystal in our DFT code (8 atoms): 85 s on 16 vCPUs (Intel Xeon).", "melt and quench of the insulator on the channel with PET-MAD, 10 runs (245 atoms): 1,156 to 2,192 s each on 16 vCPUs (AMD EPYC).", "r²SCAN relaxation of the stack in our DFT code, 10 runs (245 atoms): 227 to 629 s each on 16 vCPUs (AMD EPYC, Intel Xeon).", "melt, quench and vibrations of the glass with PET-MAD, on its energy's gradient, 6 runs (116 atoms): 3,520 to 4,761 s each on 4 vCPUs (AMD EPYC).", "r²SCAN relaxation of the glass in our DFT code, 6 runs (116 atoms): 169 to 1,050 s each on 16 vCPUs (AMD EPYC, Intel Xeon).", "levels of the glass in our DFT code, once with HSE06 and twice with dielectric-dependent PBE0, 6 runs (116 atoms): 367 to 795 s each on 16 vCPUs (AMD EPYC, Intel Xeon)."]}